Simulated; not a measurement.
{"material": "amorphous SiO₂/largely crystalline HfO₂ with an oxide layer of 50% Ac and 50% P", "family": "dipole layers between amorphous silica and largely crystalline hafnia", "design": {"dopant": "P", "codopant": "Ac", "share": 50}, "added_cations_1e14_per_cm2": {"Ac": 3.63, "P": 3.63}, "method": "Learned potentials made this structure. NEP89 quenched the two films, and PET-MAD relaxed them, and then, with every mass set to 25 u, melted the middle of the stack at 5000 K, held it at 3200 K for 4.5 ps, cooled it to 1400 K in 9 ps and then to 100 K, and relaxed it. r²SCAN at 500 eV (PAW, Γ point, dipole correction) then relaxed it for up to 12 steps, towards 0.12 eV/Å. Atoms tagged 0 stayed where the potentials put them, and those tagged 2 moved as one body. The undoped stacks' and crystalline oxides' values were calculated beforehand in the DFT code, with the same PAW files. A threshold shift is the vacuum step of a blank, which is the same stack with a layer of HfO₂, less this stack's. In trials with P alone, no chain of bonds joined the silica to the hafnia in 3 of 16 cells. The shift of such a cell is that of two separate faces with the oxide between them, and not of a bonded gate stack.", "check_against_measurements": "This method missed its check: for six elements, differences between mean shifts were 0.32 V off, where 0.25 was allowed and predicting no change gives 0.44. That supports a large change's direction, and not its size. The other quantities are unchecked. No measured shift was compared for Ac. No measured shift was compared for P.", "limits": "There is no silicon channel, gate metal or fixed charge, and the layer was put at the interface by hand. The potentials have no explicit long-range electrostatics. PET-MAD's energies favour large dipoles more than r²SCAN's do, so it probably exaggerates differences between layers. The slab's free faces can set its gap. The melt's height is fixed by an assumed volume for each oxide, which the added thickness mostly repeats.", "note": "This is one small glass. Its step scatters from glass to glass by 0.6 to 1.2 V, depending on the layer, so only the mean of many is a prediction. A state's shares are as the DFT code divides it among the atoms, and another division would give other shares.", "zero_of_the_shifts": "The blank only adds HfO₂ to HfO₂, which should shift nothing, yet its vacuum step lies 0.26 ± 0.05 V from that of the stack with no layer, for an unknown cause. So the zero of these shifts is unsure by about that much, and those from the blank were mostly more negative than the measured ones.", "threshold_shift_of_all_cells_V": {"mean": -0.328, "standard_error": 0.091, "cells": 127, "mean_from_the_stack_with_no_layer": -0.067}, "r2SCAN": {"vacuum_step_hafnia_less_silica_eV": -0.046, "slab_gap_eV": 3.804, "highest_filled_state_shares": {"O": 0.95, "Si": 0.0, "Hf": 0.05, "Ac": 0.0, "P": 0.0}, "lowest_empty_state_shares": {"O": 0.68, "Si": 0.29, "Hf": 0.0, "Ac": 0.02, "P": 0.0}, "threshold_shift_V": -1.812, "largest_force_left_eV_per_angstrom": 0.185, "dopants": {"Ac": {"effective_coordination_number": 5.23, "oxygen_bond_angstrom": 2.509, "share_of_its_oxygens_on_Si": 0.35, "share_of_its_oxygens_on_Hf": 0.35}, "P": {"effective_coordination_number": 3.9, "oxygen_bond_angstrom": 1.539, "share_of_its_oxygens_on_Si": 0.19, "share_of_its_oxygens_on_Hf": 0.31}}, "Si_O_Si_bridges": 43, "oxygens_on_one_Si": 9, "O_O_bonds": 0}, "structure_from_the_learned_potentials": {"cell_angstrom": [10.5, 10.5, 30.0], "elements": "O O Si O Si O O O O O Si Si O O O O O O O Si O O Si O O O O O Si O O O O Si O Si O Si O O Si O O O Si O O O Si O Si Si Si Si Si O O O O O O O O O Si Si Si Si O Si O Si Hf O O O Hf Hf O O O O O O Hf Hf O O O O O O O O O O O O O O O Hf Hf O O Hf Hf O O Hf Hf O O O Hf O O Hf Hf Hf O Hf O O O O O Hf O O Hf Hf O Hf O O O O Hf Hf O O Hf Hf Ac O O O Ac O Ac O P O P O O Ac O O O O O O P P O O", "tags": "000100110111100000111011001101010000010101100100101111111100111110000000112212212121222121111221222222112111122221221122112121122211211112121112111111111111111111111111", "positions_angstrom": [[3.497, 2.172, 6.168], [4.709, 10.22, 8.495], [0.591, 2.062, 8.53], [7.465, 2.586, 9.067], [2.102, 1.363, 6.178], [1.678, 7.81, 5.07], [0.53, 2.344, 10.145], [3.516, 4.414, 12.7], [9.574, 1.588, 8.186], [8.718, 0.626, 10.412], [6.276, 3.6, 9.341], [8.753, 5.872, 11.407], [4.131, 7.425, 13.854], [1.025, 2.388, 5.512], [9.637, 4.157, 6.261], [4.038, 8.484, 5.722], [7.383, 0.137, 8.137], [5.687, 0.768, 6.328], [2.567, 9.166, 12.741], [2.524, 7.796, 13.526], [9.7, 6.661, 10.41], [10.448, 8.305, 8.803], [4.498, 0.898, 9.61], [5.846, 3.704, 10.821], [1.365, 6.654, 7.451], [8.922, 6.267, 7.881], [7.695, 7.955, 9.239], [2.385, 7.937, 9.714], [2.509, 8.99, 5.828], [7.091, 8.954, 11.413], [2.26, 10.498, 5.303], [3.114, 1.12, 10.286], [4.19, 7.248, 8.099], [8.236, 1.189, 9.005], [9.948, 6.637, 5.535], [6.011, 10.142, 7.469], [7.526, 5.428, 5.841], [3.771, 7.083, 9.664], [5.747, 3.474, 6.243], [5.427, 9.738, 13.188], [4.978, 2.168, 6.782], [7.2, 6.228, 11.098], [9.057, 4.293, 11.138], [4.911, 2.234, 8.425], [9.001, 5.64, 6.39], [5.11, 7.634, 10.407], [5.216, 6.1, 6.203], [1.629, 1.094, 7.726], [10.405, 3.366, 11.271], [0.963, 3.523, 7.89], [5.452, 8.347, 14.096], [9.186, 7.341, 9.027], [6.37, 10.264, 11.98], [2.495, 5.282, 11.766], [6.722, 7.677, 10.509], [3.31, 5.67, 10.382], [1.751, 7.798, 14.936], [2.013, 6.596, 12.532], [6.573, 4.87, 8.296], [2.074, 9.091, 7.381], [7.561, 0.736, 12.601], [5.626, 0.642, 10.812], [9.767, 2.264, 12.323], [1.16, 4.319, 11.605], [9.119, 0.738, 11.984], [6.244, 4.941, 6.689], [4.938, 7.596, 6.73], [1.471, 7.997, 8.376], [6.199, 8.6, 7.003], [1.042, 6.544, 5.852], [1.518, 5.007, 5.568], [0.704, 3.779, 6.287], [10.061, 9.288, 20.757], [1.138, 5.274, 21.27], [6.398, 6.559, 23.115], [9.898, 4.036, 22.925], [6.453, 3.668, 20.793], [8.148, 5.444, 23.407], [8.144, 9.323, 24.861], [9.68, 10.162, 19.017], [6.398, 4.035, 22.923], [8.127, 5.053, 21.257], [2.898, 6.559, 23.116], [6.627, 9.928, 18.993], [4.647, 5.445, 23.407], [1.146, 0.196, 23.393], [8.151, 6.884, 24.927], [9.891, 4.988, 19.215], [9.897, 1.316, 23.107], [1.354, 8.098, 20.575], [2.921, 5.801, 19.327], [6.352, 2.122, 19.336], [6.768, 7.4, 20.248], [4.645, 9.324, 24.865], [4.648, 6.883, 24.93], [1.238, 2.817, 20.64], [6.395, 9.287, 22.911], [4.646, 4.07, 24.876], [9.898, 6.562, 23.105], [4.646, 1.628, 24.921], [9.898, 9.29, 22.909], [6.398, 8.034, 24.497], [4.883, 6.462, 19.734], [8.107, 10.229, 21.184], [2.898, 9.285, 22.911], [2.898, 3.967, 20.677], [8.15, 6.169, 19.368], [8.489, 2.503, 20.544], [4.733, 5.174, 21.287], [1.146, 5.444, 23.406], [9.898, 8.032, 24.492], [1.148, 4.07, 24.878], [1.147, 1.628, 24.924], [2.781, 4.732, 15.125], [2.898, 8.033, 24.498], [2.897, 1.311, 23.105], [8.057, 7.44, 17.752], [4.431, 1.62, 19.387], [9.898, 2.778, 24.505], [6.397, 2.777, 24.503], [9.748, 0.613, 15.483], [10.056, 3.76, 20.858], [8.146, 4.07, 24.879], [5.215, 7.165, 17.86], [2.896, 4.035, 22.922], [4.426, 8.056, 20.869], [3.457, 3.194, 18.893], [4.646, 0.195, 23.391], [1.143, 6.883, 24.927], [6.397, 1.311, 23.109], [6.552, 8.64, 17.381], [2.832, 9.417, 20.739], [8.147, 1.628, 24.925], [0.895, 6.454, 19.541], [1.128, 10.457, 21.346], [6.403, 4.993, 19.266], [9.558, 7.43, 20.116], [1.146, 9.323, 24.863], [8.107, 0.965, 19.261], [8.147, 0.198, 23.392], [4.648, 0.066, 21.083], [5.51, 8.621, 15.648], [6.224, 9.192, 20.857], [2.897, 2.777, 24.501], [6.776, 3.234, 13.377], [8.515, 1.714, 17.436], [7.734, 10.099, 16.423], [4.574, 2.722, 21.111], [10.289, 8.847, 16.503], [2.592, 0.434, 19.248], [1.915, 0.743, 12.377], [4.34, 0.293, 17.601], [7.994, 6.615, 14.155], [0.97, 7.016, 17.636], [3.348, 3.724, 14.158], [10.226, 10.236, 12.425], [8.769, 7.411, 15.133], [3.096, 6.624, 16.631], [2.505, 2.487, 13.941], [7.468, 5.244, 14.526], [7.542, 1.859, 15.138], [4.794, 3.357, 14.502], [8.989, 6.345, 12.935], [1.951, 10.106, 16.844], [2.988, 10.13, 17.926], [8.394, 0.992, 16.062], [6.771, 7.456, 13.613], [3.163, 8.73, 18.571]]}, "structure_after_r2SCAN": {"cell_angstrom": [10.5, 10.5, 30.0], "elements": "O O Si O Si O O O O O Si Si O O O O O O O Si O O Si O O O O O Si O O O O Si O Si O Si O O Si O O O Si O O O Si O Si Si Si Si Si O O O O O O O O O Si Si Si Si O Si O Si Hf O O O Hf Hf O O O O O O Hf Hf O O O O O O O O O O O O O O O Hf Hf O O Hf Hf O O Hf Hf O O O Hf O O Hf Hf Hf O Hf O O O O O Hf O O Hf Hf O Hf O O O O Hf Hf O O Hf Hf Ac O O O Ac O Ac O P O P O O Ac O O O O O O P P O O", "tags": "000100110111100000111011001101010000010101100100101111111100111110000000112212212121222121111221222222112111122221221122112121122211211112121112111111111111111111111111", "positions_angstrom": [[3.497, 2.172, 6.168], [4.709, 10.22, 8.495], [0.591, 2.062, 8.53], [7.464, 2.586, 9.015], [2.102, 1.363, 6.178], [1.678, 7.81, 5.07], [0.556, 2.339, 10.136], [3.548, 4.384, 12.605], [9.574, 1.588, 8.186], [8.725, 0.654, 10.41], [6.315, 3.618, 9.363], [8.685, 5.822, 11.357], [4.256, 7.465, 13.809], [1.025, 2.388, 5.512], [9.637, 4.157, 6.261], [4.038, 8.484, 5.722], [7.383, 0.137, 8.137], [5.687, 0.768, 6.328], [2.656, 9.202, 12.718], [2.64, 7.815, 13.472], [9.638, 6.74, 10.467], [10.448, 8.305, 8.803], [4.49, 0.912, 9.606], [5.927, 3.735, 10.846], [1.365, 6.654, 7.451], [8.922, 6.267, 7.881], [7.677, 7.979, 9.196], [2.387, 7.935, 9.701], [2.509, 8.99, 5.828], [7.103, 9.029, 11.352], [2.26, 10.498, 5.303], [3.113, 1.156, 10.278], [4.19, 7.248, 8.099], [8.236, 1.189, 9.005], [9.948, 6.637, 5.535], [6.011, 10.142, 7.469], [7.526, 5.428, 5.841], [3.778, 7.093, 9.664], [5.747, 3.474, 6.243], [5.506, 9.779, 13.193], [4.978, 2.168, 6.782], [7.161, 6.266, 11.04], [9.064, 4.295, 10.922], [4.911, 2.234, 8.425], [9.001, 5.64, 6.39], [5.099, 7.694, 10.395], [5.216, 6.1, 6.203], [1.629, 1.094, 7.726], [10.414, 3.406, 11.204], [0.963, 3.523, 7.89], [5.578, 8.38, 14.06], [9.17, 7.361, 9.035], [6.39, 10.332, 11.959], [2.531, 5.277, 11.72], [6.714, 7.735, 10.487], [3.333, 5.657, 10.319], [1.88, 7.747, 14.88], [2.127, 6.623, 12.469], [6.573, 4.87, 8.296], [2.074, 9.091, 7.381], [7.562, 0.82, 12.577], [5.64, 0.673, 10.776], [9.758, 2.35, 12.289], [1.143, 4.39, 11.533], [9.121, 0.804, 11.983], [6.244, 4.941, 6.689], [4.938, 7.596, 6.73], [1.471, 7.997, 8.376], [6.199, 8.6, 7.003], [1.042, 6.544, 5.852], [1.518, 5.007, 5.568], [0.704, 3.779, 6.287], [10.527, 9.367, 20.758], [1.584, 5.34, 21.268], [6.865, 6.621, 23.108], [10.365, 4.098, 22.919], [6.917, 3.766, 20.766], [8.615, 5.505, 23.401], [8.611, 9.385, 24.854], [10.157, 10.267, 19.036], [6.865, 4.096, 22.917], [8.582, 5.146, 21.239], [3.365, 6.62, 23.11], [7.151, 9.996, 19.023], [5.114, 5.506, 23.4], [1.613, 0.258, 23.386], [8.618, 6.946, 24.921], [10.33, 5.097, 19.204], [10.364, 1.377, 23.1], [1.785, 8.132, 20.673], [3.375, 5.806, 19.344], [6.807, 2.206, 19.32], [7.223, 7.456, 20.285], [5.112, 9.386, 24.858], [5.115, 6.945, 24.924], [1.662, 2.898, 20.621], [6.862, 9.349, 22.905], [5.113, 4.132, 24.87], [10.365, 6.623, 23.099], [5.112, 1.69, 24.915], [10.365, 9.352, 22.903], [6.865, 8.095, 24.491], [5.302, 6.551, 19.741], [8.576, 10.313, 21.203], [3.365, 9.346, 22.904], [3.344, 3.999, 20.643], [8.584, 6.3, 19.311], [8.938, 2.595, 20.541], [5.21, 5.215, 21.273], [1.614, 5.506, 23.399], [10.365, 8.093, 24.486], [1.615, 4.132, 24.871], [1.614, 1.689, 24.917], [3.387, 4.731, 15.108], [3.365, 8.095, 24.491], [3.364, 1.372, 23.099], [8.407, 7.603, 17.721], [4.918, 1.623, 19.431], [10.365, 2.839, 24.498], [6.864, 2.838, 24.497], [10.184, 0.591, 15.54], [10.492, 3.867, 20.843], [8.613, 4.132, 24.873], [5.633, 7.276, 17.891], [3.363, 4.096, 22.915], [4.91, 8.112, 20.937], [3.885, 3.146, 18.901], [5.113, 0.256, 23.385], [1.61, 6.944, 24.921], [6.864, 1.373, 23.102], [6.84, 8.801, 17.34], [3.28, 9.44, 20.759], [8.614, 1.69, 24.919], [1.353, 6.53, 19.548], [1.614, 10.534, 21.323], [6.856, 5.088, 19.243], [10.007, 7.54, 20.054], [1.613, 9.384, 24.857], [8.576, 1.031, 19.282], [8.614, 0.259, 23.385], [5.1, 0.118, 21.077], [5.714, 8.572, 15.621], [6.701, 9.246, 20.864], [3.364, 2.838, 24.495], [7.008, 3.323, 13.499], [8.882, 1.719, 17.413], [8.038, 10.164, 16.29], [5.028, 2.754, 21.1], [10.586, 8.755, 16.454], [3.11, 0.399, 19.132], [1.919, 0.8, 12.448], [4.988, -0.071, 17.679], [7.986, 6.598, 14.204], [1.387, 7.054, 17.643], [3.475, 3.658, 14.052], [10.21, 10.291, 12.431], [8.939, 7.417, 14.985], [3.51, 6.75, 16.548], [2.313, 2.69, 13.972], [7.292, 5.402, 14.81], [8.057, 1.932, 15.077], [4.816, 2.899, 14.094], [8.819, 5.934, 12.97], [2.618, 9.816, 16.773], [3.538, 9.942, 17.946], [8.815, 1.014, 16.034], [6.892, 7.509, 13.52], [3.555, 8.601, 18.736]]}, "run_times": ["melt and quench of 2 cells with the learned potential PET-MAD, 64 runs (168 atoms): 2,144 to 7,727 s each on 4 vCPUs (AMD EPYC, Intel Xeon).", "r²SCAN relaxation, 127 runs (168 atoms): 392 to 2,006 s each on 16 vCPUs (AMD EPYC, Intel Xeon).", "HSE06 single point, 4 runs (168 atoms): 931 to 1,715 s each on 16 vCPUs (AMD EPYC, Intel Xeon)."]}